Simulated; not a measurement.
{"formula": "Ca2Al(SO4)2ClF2·4H2O", "space_group": "I4/m", "property": "dielectric response", "method": {"name": "r²SCAN perturbation theory, at 0 K", "program": "dft"}, "notes": ["Harmonic stretches of bonds to H lie several per cent above the real ones.", "Any group that turns in the real crystal, and would add to the static permittivity, is held here in one orientation.", "The indices and the reflectance, at normal incidence, hold well below the gap and above the vibrations, and the polarisability is by Clausius and Mossotti's relation. A single permittivity is a mean over directions, and the single index and the reflectance follow from the mean electronic permittivity. The principal indices are listed lowest first, and the birefringence is their spread.", "Tensors have x along a and y in the plane of a and b, and a Born tensor is that of the atom at its site's listed position, with a row for each direction of the field. An element's sites are numbered in the structure's order.", "The listed frequencies are harmonic, at Γ and transverse, with each degenerate set given once. Stability away from Γ wasn't calculated.", "The remaining notes are on the crystal's structure and ground state.", "The gap in r²SCAN is typically 20 to 30% too narrow, by our tests."], "structure": {"cell": {"a": 6.842, "c": 13.266}, "sites": [["Ca", "4e", 0, 0, 0.2997], ["Al", "2a", 0, 0, 0], ["H", "16i", 0.1062, 0.3371, 0.0601], ["S", "4d", 0, 0.5, 0.25], ["Cl", "2b", 0, 0, 0.5], ["O", "8h", 0.0502, 0.2759, 0], ["O", "16i", 0.067, 0.6631, 0.3148], ["F", "4e", 0, 0, 0.1323]], "relaxed_in": "r²SCAN", "starting_structure": "a measured one from the Crystallography Open Database"}, "values": {"static_permittivity": 6.71, "electronic_permittivity": 2.35, "ionic_permittivity": 4.35, "refractive_index": 1.53, "principal_refractive_indices": [1.516, 1.516, 1.572], "birefringence": 0.056, "reflectance_below_the_gap": 0.044, "electronic_polarisability_Å3_per_formula_unit": 23.1, "static_permittivity_tensor": [[6.38, 0, 0], [0, 6.38, 0], [0, 0, 7.37]], "electronic_permittivity_tensor": [[2.3, 0, 0], [0, 2.3, 0], [0, 0, 2.47]], "born_charges_e": [{"site": "Ca", "mean": 2.46, "tensor": [[2.49, 0.12, 0], [-0.12, 2.49, 0], [0, 0, 2.41]]}, {"site": "Al", "mean": 2.96, "tensor": [[3.01, -0.01, 0], [0.01, 3.01, 0], [0, 0, 2.87]]}, {"site": "H", "mean": 0.63, "tensor": [[0.41, 0, 0.01], [0.05, 0.47, 0.31], [0.14, 0.28, 1.02]]}, {"site": "S", "mean": 3.59, "tensor": [[3.62, -0.09, 0], [0.09, 3.62, 0], [0, 0, 3.53]]}, {"site": "Cl", "mean": -1.11, "tensor": [[-0.8, -0.02, 0], [0.02, -0.8, 0], [0, 0, -1.72]]}, {"site": "O1", "mean": -1.11, "tensor": [[-0.79, -0.07, 0], [-0.13, -1.2, 0], [0, 0, -1.33]]}, {"site": "O2", "mean": -1.55, "tensor": [[-1.06, -0.22, -0.32], [-0.22, -2.01, -0.52], [-0.3, -0.58, -1.57]]}, {"site": "F", "mean": -1.1, "tensor": [[-0.83, 0.02, 0], [-0.02, -0.83, 0], [0, 0, -1.65]]}], "infrared_active_frequencies_cm-1": [74, 101, 126, 137, 208, 211, 268, 290, 318, 354, 444, 520, 533, 609, 667, 668, 711, 930, 1098, 1134, 1622, 3447, 3476], "permittivity_that_each_adds": [0.8, 0.15, 0.34, 0.79, 0.24, 0.01, 0.77, 0.03, 0.12, 0.24, 0.01, 0.15, 0.14, 0.05, 0.15, 0.02, 0.04, 0.02, 0.16, 0.08, 0.01, 0.01, 0.04], "other_optical_frequencies_cm-1": [84, 111, 121, 122, 149, 152, 171, 229, 250, 264, 273, 296, 389, 433, 449, 451, 484, 562, 569, 613, 625, 630, 763, 792, 835, 877, 995, 995, 1117, 1117, 1629, 1654, 3436, 3476, 3493, 3499], "highest_polar_longitudinal_frequency_cm-1": 3551}, "ground_state": {"method": "r²SCAN", "program": "dft", "energy_above_hull_meV_per_atom": 2, "magnetic_order": "none"}, "notes_on_the_results": {"notes": ["Of the 4.35 that the ions add to the mean permittivity, 0.80 comes from the vibration at 74 cm⁻¹ (kinetic energy 42% Cl and 39% O), 0.79 from that at 137 cm⁻¹ (39% O, 24% Ca and 18% S) and 0.77 from that at 268 cm⁻¹ (49% Ca and 40% O). The polar vibrations' mean frequency, weighted by what each adds and taken over inverse squares, is 134 cm⁻¹.", "The lowest optical vibration's kinetic energy is 42% Cl and 39% O, and the highest one's 92% H.", "The structure's symmetry forbids piezoelectricity."], "on_the_method": {"known_error": "In our tests against measurements, in r²SCAN, electronic permittivities of main-group and closed-shell compounds were typically 4% too high (65 crystals), and static ones under 20 were 4% off (85, mostly measured at room temperature), but no tested crystal was molecular or hydrogen-bonded."}}, "run_times": {"this_property": ["r²SCAN DFPT Γ-point phonons, permittivity and Born charges with their ground state (28 atoms, 32 k-points, further k-points of its own for the field's response): 37 s on 16 vCPUs (AMD EPYC)."]}}